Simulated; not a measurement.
{"formula": "K2CaMgBi2", "space_group": "P-4m2", "property": "spin–orbit splittings at the band edges", "method": {"name": "r²SCAN with spin–orbit coupling", "program": "dft", "known_error": "In our tests on 11 semiconductors with no atom heavier than tellurium, r²SCAN's split-off energies were typically 5% under the measured ones (in Carrier and Wei, arXiv:cond-mat/0403409), while its gaps are usually too narrow, and its spin splittings have had only one test against measurement (Sakano et al., arXiv:1205.3005)."}, "notes": ["The bands, and so the gap, were made self-consistent with spin–orbit coupling, with no atom moved.", "The remaining notes are on the crystal's structure and ground state.", "The ground state's two gaps alone don't show whether spin–orbit coupling has inverted the bands.", "Without spin–orbit coupling, the gap in r²SCAN+rVV10 of a compound of Pb, Bi or Po can be far wider than the real one, as it is in PbTe and Bi₂Te₃.", "With spin–orbit coupling a gap in r²SCAN+rVV10 is usually too narrow, unless the bands are inverted, so it needn't be nearer the real one than the gap without."], "structure": {"cell": {"a": 5.086, "c": 8.408}, "sites": [["K", "2g", 0, 0.5, 0.3567], ["Ca", "1a", 0, 0, 0], ["Mg", "1b", 0.5, 0.5, 0], ["Bi", "2g", 0, 0.5, 0.788]], "relaxed_in": "r²SCAN+rVV10", "starting_structure": "a calculated one from the Open Quantum Materials Database"}, "values": {"r²SCAN_gap_without_the_coupling_eV": 1.15, "r²SCAN_gap_with_the_coupling_eV": 0.71, "valence_top_at": "Γ", "conduction_bottom_at": "Γ", "valence_spin_splitting_meV": 0, "valence_spin_splitting_coefficient_α_eV_Å": 0.07, "conduction_spin_splitting_meV": 0, "conduction_spin_splitting_coefficient_α_eV_Å": 0.21}, "ground_state": {"method": "r²SCAN+rVV10", "program": "dft", "energy_above_hull_meV_per_atom": 4, "magnetic_order": "none"}, "notes_on_the_results": {"notes": ["Without the coupling, neither edge is a threefold level that lies clear of the other bands, so no split-off energy is given.", "Spins at the valence edge: the band's two branches lie within 1 meV of each other. Near Γ they part by 2αk, with a linear coefficient α of 0.07 eV Å across [0 0 1] and next to nothing along it. The two branches carry next to no spin.", "Spins at the conduction edge: the band's two branches lie within 1 meV of each other. Near Γ they part by 2αk, with a linear coefficient α of 0.21 eV Å across [0 0 1] and next to nothing along it. The spins turn the opposite way to k as k goes round the point, in Dresselhaus's pattern. Their component along any one axis makes up at most 50% of their squared length, with each direction of k weighted by its splitting squared. Rashba's pattern makes up 0% of the spins' squared length, with the same weights."]}, "run_times": {"this_property": ["r²SCAN single point, 2 runs (6 atoms): 10 s (192 k-points) and 13 s (75 k-points) on 4 vCPUs (Intel Xeon).", "r²SCAN single point with band energies, 4 runs (6 atoms, 75 k-points): from 6 s (bands at 4 k-points) to 18 s (bands at 39 k-points) on 4 vCPUs (Intel Xeon), summing to 36 s.", "r²SCAN+SOC single point with band energies (6 atoms, 75 k-points, with a search for the band edges over many further k-points): 20 s on 16 vCPUs (AMD EPYC).", "Together these used 9.3 vCPU-minutes."]}}